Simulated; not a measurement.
{"formula": "UCuGa", "space_group": "P6_3/mmc", "property": "orbital make-up of the electronic states", "method": {"name": "r²SCAN, with Löwdin's projections of the states", "program": "our DFT code", "known_error": "In our tests on 61 crystals, our DFT code and VASP agreed within 0.05 eV on a centre and 1 point on a share nine times in ten, but another choice of orbitals often changes a share by 10 to 60% of itself, and typically moves a centre by 0.1 eV, or by 0.3 for an early metal's d and 0.7 for a metal's p."}, "notes": ["Our DFT code projects the states on free atoms' orbitals, made orthogonal by Löwdin's method, and our own script averages over energy, so counts and shares are approximate.", "A shell's centre is the mean energy of the middle 80% of its filled states, over all its element's atoms, and its marks are the means around their 10% and 90% points. Its count includes its share of the bonds, so a formally empty shell has one too.", "Energies are from the Fermi level, and states are counted down to −12 eV, or −17 for U 6d, Ga 4s and Ga 4p. A shell may have gaps between its marks, so its centre is a mean and needn't be a level. Weight in a distant band can pull a mark far out, and the centre too.", "In reality the 5f states of U are much changed by spin–orbit coupling and by correlation, which are left out, so their figures are only a rough guide.", "Densities of states are of both spins, and are converged to about 5%, except beside narrow peaks and in dips. Those at the Fermi level are averaged over about 0.1 eV, so beside a steep edge they take in its tail.", "The rest of the states lies in shells that aren't named, such as most elements' outer s, or in no orbital, as between the atoms. Most metals' empty p shells aren't projected on, so their neighbours' counts and shares take in part of that weight.", "The d shell of U is wide enough to take in part of the neighbours' states, so its weight in the filled states and at the Fermi level can be too high.", "The remaining notes are on the crystal's structure and ground state.", "A partly filled 5f shell has several states in r²SCAN, and a calculation can end in one that is up to 0.1 eV per atom above the lowest, with another gap and another ranking of the magnetic orders. In our tests, r²SCAN's volumes for metals with moments on uranium ran from 4% too small to 7% too large.", "DFT can miss strong correlation in the 5f bands of uranium, so the real states at the Fermi level may be quite different.", "r²SCAN can give a metal moments that are too large, or that the real one lacks, and can choose the wrong order."], "caution": "The crystal's structure or ground state is in some doubt; see the notes after the results.", "values": {"filled_shells": {"U 6d": {"electrons_per_atom": 3.0, "centre_eV": -3.1, "lower_mark_eV": -6.7, "upper_mark_eV": -0.7}, "U 5f": {"electrons_per_atom": 3.0, "centre_eV": -0.92, "lower_mark_eV": -2.5, "upper_mark_eV": -0.3}, "Cu 3d": {"electrons_per_atom": 9.6, "centre_eV": -3.42, "lower_mark_eV": -4.0, "upper_mark_eV": -2.6}, "Ga 4s": {"electrons_per_atom": 1.0, "centre_eV": -6.58, "lower_mark_eV": -8.0, "upper_mark_eV": -2.7}, "Ga 4p": {"electrons_per_atom": 2.0, "centre_eV": -2.54, "lower_mark_eV": -5.0, "upper_mark_eV": -0.7}}, "states_at_the_fermi_level_per_eV_per_atom": 0.81, "mean_states_per_eV_per_atom_in_ranges_from_the_fermi_level": {"−1.5 to 0 eV": 0.96, "−0.3 to 0 eV": 0.63, "0 to 0.3 eV": 0.82, "0 to 1.5 eV": 1.44}, "shares_at_the_fermi_level_percent": {"U 5f": 66, "U 6d": 17, "Ga 4p": 7, "Cu 3d": 5, "Ga 4s": 1, "the rest": 4}, "states_at_the_fermi_level_per_eV_per_atom_of_its_element": {"U 6d": 0.4, "U 5f": 1.62, "Cu 3d": 0.13, "Ga 4s": 0.015, "Ga 4p": 0.18}}, "structure": {"cell": {"a": 4.62, "c": 5.722}, "sites": [["U", "2a", 0, 0, 0], ["Cu", "2c", "1/3", "2/3", 0.25], ["Ga", "2d", "1/3", "2/3", 0.75]], "relaxed_in": "r²SCAN", "starting_structure": "a calculated one from the Materials Project"}, "ground_state": {"method": "r²SCAN", "program": "our DFT code", "energy_above_hull_meV_per_atom": 0, "magnetic_order": "antiferromagnetic"}, "notes_on_the_results": {"notes": ["Within 1.5 eV of the Fermi level the density of states, per eV and atom and averaged over about 0.1 eV, is highest (2.56) at +1.25 eV. Within 1.5 eV of the Fermi level it is lowest (0.58) at −0.20 eV.", "The remaining notes are on the crystal's structure and ground state.", "Learned potentials relaxed some other structures of this formula and put them higher, and DFT didn't calculate them, so one may still be lower.", "The ground state's moments on uranium are the spins alone, without the orbital moments that spin–orbit coupling brings. The real moments on uranium, and their order, may be quite different, and in many such metals they vanish."]}, "run_times": {"this_property": ["Our DFT code, r²SCAN single point with density of states (12 atoms, 240 k-points, 1,344-point k-mesh for the density of states, spin-polarised): 53 s on 16 vCPUs (AMD EPYC)."]}}